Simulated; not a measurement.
{"formula": "LiUF5", "space_group": "I4_1/a", "property": "band gap", "method": {"name": "HSE06, without phonons or spin–orbit coupling", "program": "dft", "known_error": "We have no test on such magnets, and in our tests on four magnetic dioxides of actinides HSE06 missed the measured gap by 0.3 eV on average."}, "notes": ["Spin–orbit coupling, which is left out, splits a partly filled f shell, and may change this gap markedly.", "The remaining notes are on the crystal's structure and ground state.", "The ground state's moments on uranium are the spins alone, without the orbital moments that spin–orbit coupling brings. The real moments on uranium, and their order, may be quite different, or they may vanish.", "r²SCAN+U can choose the wrong magnetic order, or give one to a crystal that really has none."], "caution": "The crystal's structure or ground state is in some doubt; see the notes after the results.", "values": {"band_gap_eV": 3.34, "gap_type": "direct", "valence_top_at": "Γ", "conduction_bottom_at": "Γ", "least_direct_gap_eV": 3.34, "band_gap_with_spin_orbit_eV": null, "sizes_of_the_largest_moments_within_atomic_spheres_μB": {"U": 1.7}}, "structure": {"origin_choice": 2, "cell": {"a": 14.866, "c": 6.511}, "sites": [["Li", "16f", 0.0634, 0.1687, 0.2732], ["U", "16f", 0.0608, 0.0562, 0.7492], ["F", "16f", 0.0364, 0.0527, 0.3731], ["F", "16f", 0.0495, 0.1705, 0.9806], ["F", "16f", 0.066, 0.3568, 0.6742], ["F", "16f", 0.0721, 0.4559, 0.9961], ["F", "16f", 0.1565, 0.4541, 0.3854]], "relaxed_in": "r²SCAN+U (U = 1 eV on uranium)", "starting_structure": "a measured one from the Crystallography Open Database"}, "ground_state": {"method": "r²SCAN+U", "program": "dft", "energy_above_hull_meV_per_atom": 0, "band_gap_eV": 1.71, "band_gap_with_spin_orbit_eV": 1.63, "magnetic_order": "ferromagnetic", "kind_of_order_is_decided_in_this_method": false}, "notes_on_the_results": {"notes": ["Both edges belong to the majority spin.", "HSE06 with spin–orbit coupling isn't set up here for magnets. The change that the coupling makes in r²SCAN+U would leave a gap of 3.26 eV, but what it does to this partly filled shell there needn't hold in HSE06.", "The remaining notes are on the crystal's structure and ground state.", "The magnetic order is undecided, since the lowest states are too close to rank with confidence."]}, "run_times": {"this_property": ["HSE06 single point with band energies, 2 runs (56 atoms, 3×3×3 k-mesh, bands at 1 k-point, spin-polarised): 22 to 25 min each on 32 vCPUs (Intel Xeon).", "PBEsol+U single point, 2 runs (56 atoms, 3 k-points, spin-polarised): 40 s to 2.3 min each on 4 vCPUs (AMD EPYC).", "PBEsol+U search for the lowest filling of the orbitals (56 atoms, 3 k-points, spin-polarised, light settings): 4.8 min on 4 vCPUs (AMD EPYC).", "Together these used 25 vCPU-hours."]}}